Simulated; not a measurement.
{"material": "amorphous Ga₀.₆Hf₀.₄O₁.₇ on 4H-SiC", "family": "amorphous insulators on GaN and silicon carbide", "design": {"channel": "4H-SiC", "host": "Ga", "guest": "Hf", "share": 0.4, "nitrogen": 0}, "what": "one cell of amorphous Ga₀.₆Hf₀.₄O₁.₇", "formula": "Ga24Hf16O68", "method": "Quenched from the melt with the learned potential PET-MAD, which also gave the vibrations, and relaxed with its cell in r²SCAN (our DFT code). The gap with vibrations is from one snapshot, so its difference from the gap at rest is noisy. A gap is at Γ. It passes over one filled level for every 20 anions, and up to as many empty ones that are spread over fewer than ten atoms. The optical permittivity is from r²SCAN in VASP.", "check_against_measurements": {"summary": "Barriers for holes were compared with 18 photoemission values from three groups, mostly of simple oxides on GaN. A change of insulator within one group's values was 0.63 eV off, against 1.03 eV for predicting no change, but among the metal oxides alone it was hardly better than predicting no change. Barriers for electrons failed the same check (1.6 eV off, no better than no change), and oxynitrides, the interface's own dipole and the other properties are unchecked.", "properties": {"barrier for holes": {"bar": "missed, with an error in a change of 0.63 eV, where 0.5 was allowed and predicting no change gives 1.03", "least_change_taken_as_resolved": "0.65 eV"}}, "failed": {"barrier for electrons": "an error in a change of 1.63 eV, against a bar of 0.50 and 1.60 for predicting no change"}}, "known_limit": "Against 12 measured cases on GaN and SiC, ten of this method's conduction edges were within about 0.8 eV, as often high as low. MgO's was about 3 eV too low, and that of an oxide of Al and Ti 1.5 eV too high. So a change in the barrier for electrons between insulators was no better than predicting none.", "caveats": ["By our own rule, a cell is partly crystallised if its cations' strongest Bragg peak is over half a perfect crystal's. Glassy ones have 0.15 to 0.4 of it, and some lie between.", "The hybrid's gaps of these glasses can miss those of real films by about 2 eV either way. Silica's is 9.9 eV against a measured 8.9 (Afanas'ev and Stesmans, 2000), and MgO's barriers on GaN are 2.3 eV for holes and 0.1 for electrons, against a measured 1.2 and 2.8 (Supardan and colleagues, 2019)."], "quench_ps": 14.4, "partly_crystallised": false, "density_g_cm3": 7.149, "optical_permittivity_zz": 3.835, "gap_ev": {"r2scan": 3.523, "hse06": 4.644, "dielectric_dependent_pbe0": 5.494, "dielectric_dependent_pbe0_with_vibrations": 5.195}, "cations": {"Ga": {"anions_around": 4.458, "median_bond_angstrom": 1.877}, "Hf": {"anions_around": 6.875, "median_bond_angstrom": 2.13}}, "largest_force_left_ev_angstrom": 0.033, "structure_from_learned_potential": {"lattice_angstrom": [[10.938, 0.0, 0.0], [0.0, 10.938, 0.0], [0.0, 0.0, 10.938]], "sites_fractional": [["O", 0.5499, 0.5521, 0.8087], ["O", 0.0714, 0.4559, 0.5473], ["O", 0.9426, 0.783, 0.765], ["O", 0.8076, 0.567, 0.679], ["O", 0.4177, 0.2599, 0.6215], ["O", 0.6337, 0.7177, 0.0206], ["Hf", 0.7637, 0.0952, 0.0577], ["Hf", 0.6027, 0.989, 0.313], ["Ga", 0.3105, 0.678, 0.2679], ["O", 0.1031, 0.9672, 0.0062], ["Ga", 0.6768, 0.4711, 0.7405], ["O", 0.288, 0.2936, 0.379], ["O", 0.7742, 0.0293, 0.4049], ["Hf", 0.1054, 0.4492, 0.1544], ["Hf", 0.0671, 0.1512, 0.058], ["O", 0.4505, 0.6148, 0.3442], ["Ga", 0.8244, 0.2461, 0.6688], ["Hf", 0.1171, 0.3131, 0.4522], ["O", 0.0768, 0.8637, 0.311], ["O", 0.2443, 0.7835, 0.1537], ["Ga", 0.9302, 0.5079, 0.782], ["Ga", 0.099, 0.817, 0.6953], ["Ga", 0.0712, 0.0699, 0.5937], ["O", 0.1505, 0.1903, 0.8905], ["O", 0.7804, 0.2879, 0.5097], ["O", 0.159, 0.2639, 0.176], ["Ga", 0.5598, 0.1919, 0.8259], ["O", 0.3453, 0.934, 0.7127], ["O", 0.2784, 0.1035, 0.0442], ["O", 0.1256, 0.7139, 0.5617], ["Ga", 0.3766, 0.451, 0.3783], ["O", 0.9459, 0.3404, 0.7557], ["O", 0.1049, 0.6103, 0.0533], ["O", 0.8623, 0.7505, 0.4842], ["Hf", 0.5692, 0.8974, 0.0142], ["O", 0.091, 0.982, 0.7592], ["Ga", 0.731, 0.7076, 0.3824], ["O", 0.7562, 0.5456, 0.4181], ["O", 0.3833, 0.6511, 0.9503], ["Ga", 0.8295, 0.7303, 0.6511], ["O", 0.4768, 0.7354, 0.6161], ["O", 0.5976, 0.0855, 0.9598], ["O", 0.321, 0.481, 0.5361], ["Hf", 0.8457, 0.1958, 0.3416], ["Ga", 0.6641, 0.4043, 0.4563], ["Ga", 0.4623, 0.7441, 0.4575], ["Ga", 0.023, 0.7514, 0.4257], ["O", 0.5827, 0.4531, 0.5976], ["O", 0.7658, 0.9304, 0.9047], ["O", 0.4896, 0.0411, 0.4456], ["Hf", 0.8056, 0.671, 0.0646], ["O", 0.3106, 0.5939, 0.7308], ["Ga", 0.5342, 0.5824, 0.9741], ["Hf", 0.3271, 0.2708, 0.9566], ["O", 0.7862, 0.7102, 0.2304], ["O", 0.004, 0.1647, 0.4366], ["O", 0.9141, 0.1366, 0.179], ["O", 0.3144, 0.8003, 0.3934], ["O", 0.2668, 0.0386, 0.262], ["O", 0.7018, 0.3018, 0.772], ["O", 0.0168, 0.6346, 0.2951], ["O", 0.2486, 0.5181, 0.2696], ["Ga", 0.0711, 0.752, 0.1611], ["Ga", 0.844, 0.9694, 0.5432], ["O", 0.0064, 0.3375, 0.0238], ["O", 0.6066, 0.8145, 0.3951], ["O", 0.1359, 0.2242, 0.6224], ["O", 0.5905, 0.4852, 0.0929], ["O", 0.9156, 0.1003, 0.9477], ["Hf", 0.4071, 0.0819, 0.6042], ["O", 0.5301, 0.3765, 0.3522], ["Ga", 0.6634, 0.9445, 0.765], ["Hf", 0.2526, 0.0026, 0.8701], ["O", 0.8199, 0.522, 0.9129], ["O", 0.9422, 0.794, 0.0441], ["Hf", 0.4173, 0.4279, 0.692], ["O", 0.0026, 0.3812, 0.3138], ["O", 0.2051, 0.7811, 0.8275], ["O", 0.8877, 0.0924, 0.6567], ["O", 0.2312, 0.0337, 0.5213], ["Hf", 0.3969, 0.7645, 0.7735], ["O", 0.0825, 0.5634, 0.7762], ["O", 0.7042, 0.9422, 0.141], ["Ga", 0.8491, 0.3897, 0.0181], ["O", 0.7373, 0.8707, 0.6352], ["Hf", 0.9557, 0.923, 0.9004], ["O", 0.0075, 0.9166, 0.5454], ["O", 0.4788, 0.9278, 0.1817], ["O", 0.2529, 0.3871, 0.8016], ["O", 0.4262, 0.2665, 0.1356], ["O", 0.3728, 0.1354, 0.8224], ["Ga", 0.215, 0.9383, 0.3855], ["Ga", 0.182, 0.5607, 0.6147], ["Hf", 0.2207, 0.5735, 0.9069], ["Ga", 0.8786, 0.4999, 0.3066], ["O", 0.3792, 0.9028, 0.9683], ["Ga", 0.1109, 0.2987, 0.7676], ["O", 0.5862, 0.0783, 0.6992], ["O", 0.556, 0.8385, 0.8333], ["O", 0.8847, 0.5116, 0.1357], ["O", 0.7615, 0.3573, 0.2869], ["O", 0.7283, 0.2808, 0.0422], ["Hf", 0.5981, 0.3301, 0.181], ["Ga", 0.3046, 0.2019, 0.2366], ["O", 0.6643, 0.1519, 0.2359], ["Ga", 0.316, 0.9425, 0.127], ["O", 0.4782, 0.3345, 0.8706], ["O", 0.2477, 0.4297, 0.0254]]}, "structure_after_r2scan": {"lattice_angstrom": [[10.901, -0.065, -0.067], [-0.065, 10.916, 0.095], [-0.067, 0.095, 10.966]], "sites_fractional": [["O", 0.5494, 0.552, 0.8043], ["O", 0.0585, 0.462, 0.5465], ["O", 0.9418, 0.7822, 0.764], ["O", 0.8047, 0.5668, 0.6777], ["O", 0.4201, 0.2583, 0.6238], ["O", 0.6332, 0.7188, 0.018], ["Hf", 0.7655, 0.0964, 0.061], ["Hf", 0.6052, 0.9899, 0.312], ["Ga", 0.3051, 0.6764, 0.2754], ["O", 0.1037, 0.9638, 0.0066], ["Ga", 0.6723, 0.4704, 0.7348], ["O", 0.2913, 0.2896, 0.3786], ["O", 0.7775, 0.0317, 0.404], ["Hf", 0.1068, 0.4467, 0.1512], ["Hf", 0.0684, 0.1473, 0.0601], ["O", 0.4459, 0.6134, 0.3544], ["Ga", 0.8202, 0.2443, 0.6691], ["Hf", 0.1247, 0.3237, 0.4602], ["O", 0.0748, 0.8661, 0.3112], ["O", 0.2433, 0.7825, 0.1579], ["Ga", 0.9275, 0.5065, 0.7808], ["Ga", 0.0971, 0.8206, 0.6933], ["Ga", 0.0719, 0.0746, 0.5916], ["O", 0.1506, 0.1897, 0.8936], ["O", 0.7767, 0.2856, 0.5093], ["O", 0.1646, 0.2635, 0.1705], ["Ga", 0.5543, 0.1902, 0.8255], ["O", 0.3449, 0.9378, 0.7131], ["O", 0.2798, 0.1016, 0.0457], ["O", 0.1231, 0.7169, 0.5619], ["Ga", 0.3773, 0.447, 0.3811], ["O", 0.9428, 0.3391, 0.756], ["O", 0.1081, 0.6115, 0.0528], ["O", 0.8607, 0.7523, 0.4834], ["Hf", 0.5676, 0.8971, 0.0151], ["O", 0.0912, 0.9837, 0.7596], ["Ga", 0.7313, 0.7035, 0.3803], ["O", 0.7607, 0.5421, 0.4189], ["O", 0.3861, 0.6505, 0.9439], ["Ga", 0.8275, 0.7309, 0.6496], ["O", 0.4814, 0.7442, 0.6156], ["O", 0.6004, 0.0832, 0.9586], ["O", 0.3012, 0.4627, 0.5352], ["Hf", 0.8522, 0.1997, 0.3426], ["Ga", 0.6634, 0.4041, 0.4574], ["Ga", 0.4643, 0.7483, 0.4575], ["Ga", 0.0207, 0.7524, 0.4253], ["O", 0.576, 0.4562, 0.5922], ["O", 0.7667, 0.9249, 0.9025], ["O", 0.4916, 0.04, 0.4438], ["Hf", 0.8029, 0.6653, 0.0631], ["O", 0.3099, 0.5947, 0.7229], ["Ga", 0.537, 0.5818, 0.9689], ["Hf", 0.3269, 0.272, 0.9604], ["O", 0.7843, 0.7004, 0.2287], ["O", 0.0088, 0.1718, 0.4428], ["O", 0.9167, 0.1377, 0.1819], ["O", 0.3137, 0.8016, 0.3957], ["O", 0.2659, 0.0379, 0.2621], ["O", 0.6968, 0.302, 0.7672], ["O", 0.0176, 0.6361, 0.2976], ["O", 0.2474, 0.5149, 0.2711], ["Ga", 0.07, 0.7515, 0.161], ["Ga", 0.8427, 0.971, 0.545], ["O", 0.0073, 0.3352, 0.0211], ["O", 0.6097, 0.8131, 0.3916], ["O", 0.1386, 0.2278, 0.6273], ["O", 0.6061, 0.4893, 0.0884], ["O", 0.9158, 0.097, 0.9513], ["Hf", 0.4095, 0.0816, 0.5998], ["O", 0.5323, 0.3784, 0.349], ["Ga", 0.664, 0.9436, 0.7645], ["Hf", 0.2535, 0.0025, 0.8712], ["O", 0.8217, 0.5232, 0.9128], ["O", 0.9402, 0.7904, 0.0445], ["Hf", 0.4121, 0.4256, 0.6935], ["O", 0.0078, 0.379, 0.3143], ["O", 0.2051, 0.7795, 0.8249], ["O", 0.8845, 0.0919, 0.6595], ["O", 0.2314, 0.0366, 0.5203], ["Hf", 0.3963, 0.766, 0.7689], ["O", 0.0812, 0.5609, 0.7762], ["O", 0.7051, 0.9415, 0.1424], ["Ga", 0.8509, 0.3898, 0.0185], ["O", 0.7351, 0.8704, 0.6348], ["Hf", 0.9546, 0.9217, 0.899], ["O", 0.0066, 0.9206, 0.5466], ["O", 0.4792, 0.9285, 0.183], ["O", 0.2524, 0.3864, 0.8019], ["O", 0.4289, 0.2681, 0.1366], ["O", 0.3745, 0.1367, 0.8281], ["Ga", 0.2135, 0.9393, 0.3872], ["Ga", 0.1744, 0.5619, 0.616], ["Hf", 0.2197, 0.5778, 0.9067], ["Ga", 0.8837, 0.5005, 0.3066], ["O", 0.3773, 0.9017, 0.9716], ["Ga", 0.1076, 0.2984, 0.7716], ["O", 0.5855, 0.0779, 0.6997], ["O", 0.5522, 0.8417, 0.8346], ["O", 0.8937, 0.5094, 0.1352], ["O", 0.7662, 0.358, 0.2839], ["O", 0.7288, 0.2808, 0.0412], ["Hf", 0.6023, 0.3318, 0.1798], ["Ga", 0.3073, 0.2012, 0.2384], ["O", 0.665, 0.153, 0.233], ["Ga", 0.3158, 0.9425, 0.1292], ["O", 0.4783, 0.3357, 0.8727], ["O", 0.2496, 0.4324, 0.024]]}, "run_times": ["r²SCAN and HSE06 on the channel's crystal in our DFT code (8 atoms): 8 s on 16 vCPUs (Intel Xeon).", "melt, quench and vibrations of the glass with PET-MAD, 6 runs (108 atoms): 5,828 to 6,264 s each on 4 vCPUs (AMD EPYC).", "r²SCAN relaxation of the glass in our DFT code, 6 runs (108 atoms): 236 to 1,474 s each on 16 vCPUs (AMD EPYC, Intel Xeon).", "levels of the glass in our DFT code, once with HSE06 and twice with dielectric-dependent PBE0, 6 runs (108 atoms): 441 to 980 s each on 16 vCPUs (AMD EPYC, Intel Xeon).", "melt and quench of the insulator on the channel with PET-MAD, 10 runs (288 atoms): 578 to 1,824 s each on 16 vCPUs (AMD EPYC, Intel Xeon).", "r²SCAN relaxation of the stack in our DFT code, 10 runs (384 atoms): 225 to 684 s each on 16 vCPUs (Intel Xeon)."]}